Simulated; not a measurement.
{"formula": "SiTe2", "space_group": "I-42d", "property": "Raman spectrum", "method": {"name": "harmonic modes at Γ, from force constants by displacements in r²SCAN+rVV10, and Born charges and Raman tensors by perturbation theory in r²SCAN, with Placzek's formula for a powder's areas at 532 nm and 300 K, off resonance", "program": "The DFT code, with our own scripts for the modes, their symmetries and their areas", "known_error": "In our tests on 40 insulators, half of 110 measured Raman lines were met within 1.4%, and nine in ten within 7%; the line of largest area was the one that is measured strongest in 8 of 10 crystals (whose spectra we took from memory), and no efficiency was set against a measured one."}, "notes": ["Strongest means of largest area. Widths aren't calculated, and a narrow line may stand taller.", "Only a few kinds of bond are examined in naming a mode's motion, so it may also stretch others.", "Stability away from Γ wasn't calculated.", "The values leave out spin–orbit coupling.", "The remaining notes are on the crystal's structure and ground state.", "Without spin–orbit coupling, a narrow gap in r²SCAN+rVV10 of a compound of Sb, Te, Hg or Tl can be too wide as well as too narrow.", "With spin–orbit coupling a gap in r²SCAN+rVV10 is usually too narrow, so it needn't be nearer the real one than the gap without."], "caution": "Some of these results are doubtful; see the notes after them.", "structure": {"cell": {"a": 6.337, "c": 9.912}, "sites": [["Si", "4a", 0, 0, 0], ["Te", "8d", 0.2403, 0.25, 0.125]], "relaxed_in": "r²SCAN+rVV10", "starting_structure": "a calculated one from the Open Quantum Materials Database"}, "values": {"lines_allowed_by_symmetry": 9, "strongest_line_cm-1": 132, "strongest_line_percent_of_area": 56, "strongest_line_efficiency_1e-9_per_cm_per_sr": 11000, "total_efficiency_1e-9_per_cm_per_sr": 19000, "lines": [{"frequency_cm-1": 50, "symmetry": "E", "area_percent_of_strongest": 39, "kinetic_energy_and_motion": "Te 98%"}, {"frequency_cm-1": 91, "symmetry": "B2", "area_percent_of_strongest": 12, "kinetic_energy_and_motion": "Te 90%"}, {"frequency_cm-1": 95, "symmetry": "E", "area_percent_of_strongest": 14, "kinetic_energy_and_motion": "Te 89%"}, {"frequency_cm-1": 126, "symmetry": "B1", "area_percent_of_strongest": 11, "kinetic_energy_and_motion": "Te 92%"}, {"frequency_cm-1": 132, "symmetry": "A1", "area_percent_of_strongest": 100, "kinetic_energy_and_motion": "Te 100%"}, {"frequency_cm-1": 290, "symmetry": "B2", "area_percent_of_strongest": 2, "kinetic_energy_and_motion": "Si 80%, Te 20%; stretches Si–Te"}, {"frequency_cm-1": 334, "symmetry": "B1", "area_percent_of_strongest": "<1", "kinetic_energy_and_motion": "Si 92%; stretches Si–Te"}, {"frequency_cm-1": 339, "symmetry": "E", "area_percent_of_strongest": "<1", "kinetic_energy_and_motion": "Si 88%; stretches Si–Te"}, {"frequency_cm-1": 380, "symmetry": "E", "area_percent_of_strongest": 1, "kinetic_energy_and_motion": "Si 89%; stretches Si–Te"}], "optical_modes_by_where_symmetry_allows_them": {"Raman": "A1 + 2B1", "Raman and infrared": "2B2 + 4E", "neither Raman nor infrared": "2A2"}, "mean_electronic_permittivity": 8.14}, "ground_state": {"method": "r²SCAN+rVV10", "program": "dft", "energy_above_hull_meV_per_atom": 3, "magnetic_order": "none"}, "notes_on_the_results": {"notes": ["In the vibration at 132 cm⁻¹, with the largest move of an atom taken as 0.1 Å, the first-order changes of length include +0.06 Å for Si–Te (2.52 Å long).", "With a least direct gap of only 1.72 eV in r²SCAN+rVV10, the Raman strengths are rough, and in our test a gap of 1.2 eV gave ZnO the wrong strongest line. They grow fast as a gap narrows, so any error in the gap shows in them, and a laser of 2.33 eV that is near the real gap, or above it, gives other strengths, by resonance.", "Polar modes are given at their transverse frequencies, with only the Raman area that is scattered within about 15 cm⁻¹ of those. Their longitudinal and oblique waves scatter at other frequencies, up to 387 cm⁻¹, and are left out of the lines, the total and the shares."]}, "run_times": {"this_property": ["r²SCAN+rVV10 finite-difference Γ-point phonons with their ground state (6 atoms, 75 k-points): 21 s on 16 vCPUs (AMD EPYC).", "r²SCAN DFPT permittivity and Born charges with their ground state (6 atoms, 75 k-points, further k-points of its own for the field's response): 46 s on 4 vCPUs (AMD EPYC).", "r²SCAN DFPT Raman tensors and χ⁽²⁾ with their ground state (6 atoms, 4×4×4 k-mesh, 6×6×6 k-mesh for the density and further k-points of its own for the field's response): 48 s on 16 vCPUs (AMD EPYC).", "Together these used 21 vCPU-minutes."]}}